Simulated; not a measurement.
{"formula": "LaPdScS3", "space_group": "P2_1/m", "property": "plasma frequency and Fermi velocity", "method": {"name": "r²SCAN", "program": "The DFT code and BoltzTraP2 26.3.1", "known_error": "In our tests on 28 metals, its plasma frequencies missed the measured ones by 13% in the median and were mostly too high, most of all in the magnets Fe and FeSn, at 1.7 and 2.6 times the measured."}, "notes": ["BoltzTraP2 interpolated the bands from 4880 irreducible k-points. The sums over the Fermi surface are at 300 K, without spin–orbit coupling. The plasma frequency is Drude's, unscreened. All electrons are taken to have one mean free path λ, which isn't calculated. Correlations that make electrons heavier are left out."], "caution": "Some of these results are doubtful; see the notes after them.", "structure": {"cell": {"a": 7.553, "b": 3.87, "c": 8.696, "beta": 106.8}, "sites": [["La", "2e", 0.2245, 0.25, 0.2601], ["Pd", "2e", 0.1279, 0.25, 0.5739], ["Sc", "2e", 0.6892, 0.25, 0.1739], ["S", "2e", 0.0855, 0.25, 0.8549], ["S", "2e", 0.5639, 0.25, 0.863], ["S", "2e", 0.6947, 0.25, 0.4673]], "relaxed_in": "r²SCAN", "starting_structure": "a calculated one from the Alexandria database"}, "values": {"plasma_frequency_eV": 0.84, "rms_fermi_velocity_1e5_m_per_s": 2.57, "resistivity_times_mean_free_path_1e-16_ohm_m2": 192, "lowest_plasma_frequency_eV": 0.57, "highest_plasma_frequency_eV": 1.09, "resistivity_times_mean_free_path_along_best_axis_1e-16_ohm_m2": 123, "resistivity_times_mean_free_path_along_worst_axis_1e-16_ohm_m2": 416}, "ground_state": {"method": "r²SCAN", "program": "dft", "energy_above_hull_meV_per_atom": 70, "magnetic_order": "none"}, "notes_on_the_results": {"notes": ["The plasma frequency is 1.09 eV at 8° from a, 0.77 along b and 0.57 at 8° from the normal to the ab plane, with a root mean square of 0.84. On their own k-mesh, these sums have 0.082 states per eV and atom at the Fermi level.", "The resistivity times λ is 123 × 10⁻¹⁶ Ω m² at 8° from a, 197 along b and 416 at 8° from the normal to the ab plane, with a harmonic mean of 192.", "In this method it has few carriers, whose number rests on a slight overlap of the bands, so these figures are only rough.", "The remaining notes are on the crystal's structure and ground state.", "The ground state's bands, in r²SCAN, touch or overlap only slightly, and that functional can close a real gap."]}, "run_times": {"this_property": ["r²SCAN single point with band energies, 13 runs (12 atoms, 192 k-points): from 15 s (bands at 88 k-points) to 45 s (bands at 1,220 k-points) on 16 vCPUs (AMD EPYC), summing to 6.7 min.", "BoltzTraP2, band interpolation and Boltzmann transport, 4 runs (12 atoms, 3 bands): from 2 s (88 irreducible k-points) to 12 s (1,737 irreducible k-points) on 4 vCPUs (AMD EPYC), summing to 19 s.", "BoltzTraP2, band interpolation and Boltzmann transport (12 atoms, 3 bands, 4,880 irreducible k-points): 70 s on 32 vCPUs (AMD EPYC).", "Together these used 2.4 vCPU-hours."]}}